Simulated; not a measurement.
{"formula": "CuSbSe2", "space_group": "Pnma", "property": "electric field gradients and quadrupole couplings", "method": {"name": "r²SCAN+rVV10", "program": "dft", "known_error": "In our tests on 74 crystals, 83 quadrupole couplings of various elements lay typically 10% from the measured ones, and within 25% four times in five, though small ones can be far off."}, "notes": ["The gradients are for atoms at rest. Vzz is the tensor's principal value of largest size. A coupling is the size of eQVzz/h, for the isotope's tabulated quadrupole moment Q (Stone, IAEA, INDC(NDS)-0833, 2021). A site's number counts its element's sites in the structure's order.", "Spin–orbit coupling is left out, which can move the gradients at and beside Sb. In our tests it moved some heavy elements' by next to nothing, and Bi's in Bi₂Se₃ by over half.", "The remaining notes are on the crystal's structure and ground state.", "r²SCAN+rVV10 puts Cu's and Ag's filled d levels too high, so such a compound's gap is typically 0.6 to 1.1 eV too narrow, and can close."], "structure": {"cell": {"a": 6.347, "b": 3.969, "c": 14.923}, "sites": [["Cu", "4c", 0.2462, 0.25, 0.1716], ["Sb", "4c", 0.2749, 0.25, 0.9404], ["Se", "4c", 0.1213, 0.25, 0.3236], ["Se", "4c", 0.3756, 0.25, 0.5972]], "relaxed_in": "r²SCAN+rVV10", "starting_structure": "a calculated one from the Materials Project"}, "values": {"sites": {"Cu": {"Vzz_1e21_V_per_m2": -0.58, "asymmetry": 0.34, "Vzz_axis": "at 44° to its shortest bond (to Se)", "isotope": "63Cu", "quadrupole_coupling_size_MHz": 3.1, "highest_NQR_line_MHz": 1.58}, "Sb": {"Vzz_1e21_V_per_m2": -20.4, "asymmetry": 0.13, "isotope": "121Sb", "quadrupole_coupling_size_MHz": 268, "highest_NQR_line_MHz": 80.0}, "Se1": {"Vzz_1e21_V_per_m2": -19.4, "asymmetry": 0.23}, "Se2": {"Vzz_1e21_V_per_m2": 25.7, "asymmetry": 0.08}}}, "ground_state": {"method": "r²SCAN+rVV10", "program": "dft", "energy_above_hull_meV_per_atom": 0, "magnetic_order": "none"}, "notes_on_the_results": {"notes": ["By Löwdin's projections, Cu's d orbitals hold 9.79 electrons, and dxy + dx²−y² − (dxz + dyz)/2 − dz² is −0.01, with z along the axis of Vzz. These counts move charge from anions to cations, so they compare only between sites with like neighbours, and to about 0.03 electron. A positive imbalance makes Vzz more positive, but uneven p orbitals, which aren't counted, often outweigh it."]}, "run_times": {"this_property": ["r²SCAN+rVV10 single point with electric field gradients (16 atoms, 112 k-points): 14 s on 16 vCPUs (AMD EPYC).", "r²SCAN+rVV10 single point (16 atoms, 112 k-points): 22 s on 16 vCPUs (AMD EPYC).", "Together these used 9.6 vCPU-minutes."]}}